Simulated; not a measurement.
{"formula": "AgCuHgSiSe4", "space_group": "I-4", "property": "surface energy and band edges", "of": {"face": "(1 0 3)", "terminations": ["half a plane of Ag, with Se at 0.25 Å beneath it as cut", "half a plane of Ag, with Se at 0.44 Å beneath it as cut"]}, "method": {"name": "r²SCAN on a slab", "program": "dft"}, "notes": ["The cut leaves half of one plane on each side, and a face that ends in a whole plane can have very different values.", "The cut breaks 3.3 Ag–Se (2.63 Å), 3.3 Cu–Se (2.41 Å), 1.6 Hg–Se (2.72 Å) and 1.6 Si–Se (2.30 Å) bonds per nm², for the two new faces together.", "The slab's two sides differ, so its energy and stress are their means, and any pair of numbers is in the order of the terminations.", "The slab is bare and stoichiometric. A learned potential (PET-OMat) chose its cut.", "The values leave out spin–orbit coupling.", "The remaining notes are on the crystal's structure and ground state.", "r²SCAN puts Cu's and Ag's filled d levels too high, so such a compound's gap is typically 0.6 to 1.1 eV too narrow, and can close."], "caution": "Some of these results are doubtful; see the notes after them.", "values": {"mean_surface_energy_J_per_m2": null, "ionisation_energy_eV": null, "electron_affinity_eV": null}, "structure": {"cell": {"a": 5.864, "c": 11.209}, "sites": [["Ag", "2a", 0, 0, 0], ["Cu", "2b", 0, 0, 0.5], ["Hg", "2c", 0, 0.5, 0.25], ["Si", "2d", 0, 0.5, 0.75], ["Se", "8g", 0.2034, 0.2641, 0.6251]], "relaxed_in": "r²SCAN", "starting_structure": "a calculated one from the Open Quantum Materials Database", "slab": {"atoms": 96, "thickness_A": 18.9, "surface_cell": {"a": 5.86, "b": 20.86, "gamma": 90.0}}}, "ground_state": {"method": "r²SCAN", "program": "dft", "energy_above_hull_meV_per_atom": 8, "magnetic_order": "none"}, "notes_on_the_results": {"notes": ["As cut, the slab seems to have an electric field inside, from a polar cut or from charge that passes between its sides, and it wasn't relaxed. Another termination of this face needn't have one. Such a field tilts a slab's levels, and makes its energy depend on its thickness. So its figures are unreliable, and none is given as a value."], "on_the_method": {"known_error": "None applies, since it gives no value."}}, "run_times": {"this_property": ["The learned potential PET-OMat, first guess at the structure, which DFT may not use (8 atoms): 8 s on 4 vCPUs (AMD EPYC).", "The learned potential PET-OMat, screening and relaxations of candidate slabs, 3 runs (at most 128 atoms): from 75 s (1 face) to 8.7 min (14 faces) on 16 vCPUs (AMD EPYC), summing to 11 min.", "r²SCAN single point, 21 runs: from 20 s (32 atoms, 6 k-points, cell with vacuum) to 9.7 min (96 atoms, 30 k-points, cell with vacuum) on 16 vCPUs (AMD EPYC), summing to 43 min.", "r²SCAN single point, 4 runs: from 33 s (24 atoms, 9 k-points, cell with vacuum) to 97 s (16 atoms, 110 k-points) on 4 vCPUs (AMD EPYC), summing to 3.5 min.", "r²SCAN relaxation in a fixed cell, 6 runs (cell with vacuum): from 31 s (24 atoms, 16 k-points, 5 steps) to 3.8 min (64 atoms, 12 k-points, 7 steps) on 16 vCPUs (AMD EPYC), summing to 11 min.", "r²SCAN single point with band energies, 3 runs (cell with vacuum): from 89 s (32 atoms, 25 k-points, bands at 38 k-points) to 4.0 min (64 atoms, 15 k-points, bands at 17 k-points) on 16 vCPUs (AMD EPYC), summing to 8.1 min.", "r²SCAN single point with band energies, 2 runs (8 atoms, bands at 1 k-point): 12 s (75 k-points) and 17 s (5×5×5 k-mesh) on 4 vCPUs (AMD EPYC).", "HSE06 single point with band energies, 2 runs (8 atoms, 75 k-points): 36 s (bands at 2 k-points) and 36 s (bands at 3 k-points) on 16 vCPUs (AMD EPYC).", "HSE06 single point, 3 runs: from 44 s (8 atoms, 75 k-points) to 23 min (32 atoms, 6 k-points, cell with vacuum) on 16 vCPUs (AMD EPYC), summing to 31 min.", "HSE06 single point (48 atoms, 6 k-points, cell with vacuum): 34 min on 32 vCPUs (AMD EPYC).", "Together these used 47 vCPU-hours.", "These runs were for 5 cuts of its faces together."]}}